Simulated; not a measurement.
{"formula": "AuSiF6", "space_group": "P-1", "property": "electronic permittivity and Born charges", "method": {"name": "HSE06 perturbation theory, with the ions held, on the structure from r²SCAN, in its magnetic order", "program": "dft", "known_error": "In our tests of HSE06 on 15 magnetic insulators, beside four in which it gave no value or didn't finish, the electronic permittivity was typically 6% from the measured one, and no crystal's mean error was much over 10%, except in two compounds of Eu, whose values were 20 and 51% too high, but no tested crystal was made of layers or chains or had a moment on a 4d or 5d metal."}, "notes": ["The indices and the reflectance, at normal incidence, hold well below the gap and above the vibrations, and the polarisability is by Clausius and Mossotti's relation. A single permittivity is a mean over directions, and the single index and the reflectance follow from the mean electronic permittivity. The principal indices are listed lowest first, and the birefringence is their spread.", "Tensors have x along a and y in the plane of a and b, and a Born tensor is that of the atom at its site's listed position, with a row for each direction of the field. An element's sites are numbered in the structure's order.", "The structure's stability wasn't tested in HSE06.", "The values leave out spin–orbit coupling.", "The remaining notes are on the crystal's structure and ground state.", "With spin–orbit coupling a gap in r²SCAN is usually too narrow, so it needn't be nearer the real one than the gap without.", "r²SCAN can choose the wrong magnetic order, or give one to a crystal that really has none."], "caution": "The crystal's structure or ground state is in some doubt; see the notes after the results.", "values": {"electronic_permittivity": 2.37, "refractive_index": 1.54, "principal_refractive_indices": [1.443, 1.578, 1.594], "birefringence": 0.151, "reflectance_below_the_gap": 0.045, "electronic_polarisability_Å3_per_formula_unit": 7.56, "electronic_permittivity_tensor": [[2.5, 0.1, -0.08], [0.1, 2.21, 0.16], [-0.08, 0.16, 2.41]], "born_charges_e": [{"site": "Au", "mean": 2.37, "tensor": [[2.69, 0.46, -0.2], [0.27, 2.03, 0.42], [-0.25, 0.42, 2.38]]}, {"site": "Si", "mean": 3.91, "tensor": [[4.16, -1.0, 0.05], [0.54, 3.25, 0.54], [0.23, 0.44, 4.32]]}, {"site": "F1", "mean": -1.05, "tensor": [[-1.25, -0.12, -0.64], [-0.36, -0.73, -0.34], [-0.65, -0.22, -1.19]]}, {"site": "F2", "mean": -1.06, "tensor": [[-1.23, 0.4, 0.56], [0.17, -0.82, -0.33], [0.53, -0.42, -1.15]]}, {"site": "F3", "mean": -1.02, "tensor": [[-0.94, -0.02, 0.15], [-0.21, -1.1, 0.2], [0.12, 0.21, -1.01]]}]}, "structure": {"cell": {"a": 4.813, "b": 5.432, "c": 5.123, "alpha": 66.88, "beta": 89.76, "gamma": 58.04}, "sites": [["Au", "1a", 0, 0, 0], ["Si", "1f", 0.5, 0, 0.5], ["F", "2i", 0.1296, 0.1753, 0.2501], ["F", "2i", 0.2623, 0.1602, 0.7162], ["F", "2i", 0.4837, 0.3345, 0.3256]], "relaxed_in": "r²SCAN", "starting_structure": "a guess, made by putting other elements into a known structure and scaling its cell"}, "ground_state": {"method": "r²SCAN", "program": "dft", "energy_above_hull_meV_per_atom": 54, "magnetic_order": "antiferromagnetic"}, "notes_on_the_results": {"notes": ["Light that passes straight through the layers has indices of 1.572 and 1.586, which differ by 0.014.", "The remaining notes are on the crystal's structure and ground state.", "The crystal's relaxation moved far from the starting structure.", "Without a U, the gap in r²SCAN of a compound with moments on an open d shell can be several times too narrow."]}, "run_times": {"this_property": ["HSE06 single point (16 atoms, 24 k-points, spin-polarised): 28 s on 16 vCPUs (Intel Xeon).", "HSE06 DFPT permittivity and Born charges with their ground state (16 atoms, 24 k-points, further k-points of its own for the field's response, spin-polarised): 13 min on 16 vCPUs (Intel Xeon).", "Together these used 3.5 vCPU-hours."]}}